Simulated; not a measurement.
{"formula": "CaScRh4", "space_group": "F-43m", "property": "electric field gradients and quadrupole couplings", "method": {"name": "r²SCAN", "program": "dft", "known_error": "In our tests on 74 crystals, 83 quadrupole couplings of various elements lay typically 10% from the measured ones, and within 25% four times in five, though small ones can be far off."}, "notes": ["The gradients are for atoms at rest. Vzz is the tensor's principal value of largest size."], "values": {"sites": {"Ca": {"Vzz_1e21_V_per_m2": 0.0}, "Sc": {"Vzz_1e21_V_per_m2": 0.0}, "Rh": {"Vzz_1e21_V_per_m2": -2.88, "asymmetry": 0.0, "Vzz_axis": "along ⟨111⟩"}}}, "structure": {"cell": {"a": 7.392}, "sites": [["Ca", "4a", 0, 0, 0], ["Sc", "4c", 0.25, 0.25, 0.25], ["Rh", "16e", 0.6248, 0.6248, 0.6248]], "relaxed_in": "r²SCAN", "starting_structure": "a calculated one from the Alexandria database"}, "ground_state": {"method": "r²SCAN", "program": "dft", "energy_above_hull_meV_per_atom": 40, "magnetic_order": "none"}, "notes_on_the_results": {"notes": ["Among the atoms of Rh, Vzz lies along 4 different directions.", "By Löwdin's projections, Rh's d orbitals hold 8.33 electrons, and dxy + dx²−y² − (dxz + dyz)/2 − dz² is +0.26, with z along the axis of Vzz. These counts move charge from anions to cations, so they compare only between sites with like neighbours, and to about 0.03 electron. A positive imbalance makes Vzz more positive, but uneven p orbitals, which aren't counted, often outweigh it."]}, "run_times": {"this_property": ["r²SCAN single point with electric field gradients, 2 runs (6 atoms): 12 s (12×12×12 k-mesh) and 19 s (16×16×16 k-mesh) on 4 vCPUs (AMD EPYC).", "r²SCAN single point (6 atoms, 1,024 k-points): 10 s on 4 vCPUs (AMD EPYC).", "Together these used 2.7 vCPU-minutes."]}}